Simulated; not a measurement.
{"formula": "CdGa4As4S", "space_group": "R3m", "property": "Seebeck coefficient against doping and temperature", "of": {"carriers": "electrons"}, "method": {"name": "Boltzmann equation at a constant relaxation time, on HSE06's bands with spin–orbit coupling, as our own script fitted them to its levels and r²SCAN's", "program": "The DFT code and BoltzTraP2 26.3.1", "known_error": "In our tests on 16 doped crystals with gaps under 1 eV in r²SCAN, it missed 66 measured coefficients by 20 μV/K in the median, and nine in ten by under 70. Our checks add no k-points between the lines that a note describes, so a value can occasionally be off by several times what they show, above all where many bands cross near an edge, as in a supercell."}, "notes": ["Each mass is that of one parabolic band with as many electrons and the same conductivity or Seebeck coefficient.", "The values without an axis are for grains of all orientations side by side.", "While one sign of carrier conducts, the coefficient depends on how the relaxation time changes with energy, and not on its length. The second set of values has scattering in proportion to the density of states, which in doped crystals missed measurements by more, nearly always falling short, and sometimes had the wrong sign.", "Doping only moves the Fermi level in the static crystal's bands, which is crude at 10²¹ per cm³. Phonon drag and polarons are left out, and whether the crystal can be so doped or so heated isn't calculated."], "structure": {"cell": {"a": 4.02, "c": 49.762}, "sites": [["Cd", "3a", 0, 0, 0], ["Ga", "3a", 0, 0, 0.1997], ["Ga", "3a", 0, 0, 0.4016], ["Ga", "3a", 0, 0, 0.5984], ["Ga", "3a", 0, 0, 0.8006], ["As", "3a", 0, 0, 0.0521], ["As", "3a", 0, 0, 0.2492], ["As", "3a", 0, 0, 0.4512], ["As", "3a", 0, 0, 0.8502], ["S", "3a", 0, 0, 0.6447]], "relaxed_in": "r²SCAN", "starting_structure": "a calculated one from the Materials Project"}, "values": {"net_doping_per_cm3": [1e+18, 1e+19, 1e+20, 1e+21], "seebeck_coefficient_microvolt_per_K": {"300 K": [-171, -52, null, null], "600 K": [-258, -103, null, null], "900 K": [-324, -158, -108, null]}, "seebeck_coefficient_with_scattering_by_density_of_states_microvolt_per_K": {"300 K": [-125, -22, null, null], "600 K": [-200, -48, null, null], "900 K": [-250, -78, 18, null]}, "seebeck_coefficient_by_axis_microvolt_per_K": {"a": {"300 K": [-171, -52, null, null], "600 K": [-258, -105, null, null], "900 K": [-327, -164, -114, null]}, "c": {"300 K": [-172, -53, null, null], "600 K": [-258, -100, null, null], "900 K": [-316, -144, null, null]}}, "conductivity_over_relaxation_time_1e18_per_ohm_m_s": {"300 K": [0.35, 2.8, null, null], "600 K": [0.32, 2.7, null, null], "900 K": [0.28, 2.5, 15, null]}, "conductivity_over_relaxation_time_by_axis_1e18_per_ohm_m_s": {"a": {"300 K": [0.36, 2.9, null, null], "600 K": [0.33, 2.8, null, null], "900 K": [0.29, 2.6, 18, null]}, "c": {"300 K": [0.32, 2.7, null, null], "600 K": [0.29, 2.5, null, null], "900 K": [0.26, 2.2, 9.7, null]}}, "undoped_seebeck_coefficient_microvolt_per_K": {"600 K": -732, "900 K": -521}, "undoped_seebeck_coefficient_with_scattering_by_density_of_states_microvolt_per_K": {"600 K": -982, "900 K": -656}, "undoped_seebeck_coefficient_by_axis_microvolt_per_K": {"a": {"600 K": -618, "900 K": -452}, "c": {"600 K": -1042, "900 K": -706}}, "undoped_conductivity_over_relaxation_time_1e18_per_ohm_m_s": {"600 K": 3e-05, "900 K": 0.0024}, "undoped_conductivity_over_relaxation_time_by_axis_1e18_per_ohm_m_s": {"a": {"600 K": 3.3e-05, "900 K": 0.0026}, "c": {"600 K": 2.4e-05, "900 K": 0.0019}}, "undoped_carriers_of_each_sign_per_cm3": {"600 K": 79000000000000.0, "900 K": 7300000000000000.0}, "fermi_level_above_the_conduction_band_bottom_eV": {"300 K": [0.03, 0.2, null, null], "600 K": [-0.01, 0.18, null, null], "900 K": [-0.08, 0.15, 0.5, null]}, "conductivity_mass_in_electron_masses": {"300 K": [0.081, 0.099, null, null], "600 K": [0.089, 0.1, null, null], "900 K": [0.1, 0.11, 0.19, null]}, "seebeck_mass_in_electron_masses": {"300 K": [0.074, 0.082, null, null], "600 K": [0.078, 0.087, null, null], "900 K": [0.088, 0.1, 0.28, null]}, "highest_power_factor_over_relaxation_time_1e10_W_per_m_K2_s": {"300 K": 1.8, "600 K": 6.7, "900 K": 18}, "doping_at_that_power_factor_per_cm3": {"300 K": 7e+19, "600 K": 8e+19, "900 K": 1e+20}, "seebeck_coefficient_at_that_power_factor_microvolt_per_K": {"300 K": -38, "600 K": -70, "900 K": -108}, "with_a_coefficient_of_at_least_100_microvolt_per_K": {"highest_power_factor_over_relaxation_time_1e10_W_per_m_K2_s": {"300 K": 1.1, "600 K": 2.9}, "doping_at_that_power_factor_per_cm3": {"300 K": 2e+18, "600 K": 6e+18}, "seebeck_coefficient_at_that_power_factor_microvolt_per_K": {"300 K": -137, "600 K": -130}}, "gap_of_these_bands_eV": 1.17}, "ground_state": {"method": "r²SCAN", "program": "dft", "energy_above_hull_meV_per_atom": 7, "magnetic_order": "none"}, "notes_on_the_results": {"notes": ["The bands are r²SCAN's, corrected by a fit to HSE06's own levels at 34 k-points. Near the edges the fit misses a point that is left out of it by about 1 meV, on average.", "The bands have a gap of 1.17 eV, against a gap of 0.77 eV in r²SCAN with spin–orbit coupling.", "The sums count the calculated bands' states within 1.2 eV of the band edges, with BoltzTraP2's limit on the Fermi function's argument (fd._FD_XMAX) set to 60. For the second set, our script finds the mean squared velocity at each energy in bins of 0.005 meV, on up to eight randomly shifted k-meshes.", "BoltzTraP2 interpolated the bands from 383 k-points that symmetry leaves distinct, and misses further points near the edges by about 1 meV. The crystal's lattice planes lie up to 16.6 Å apart, so each k-point near a band edge was put on a line of 16 across the zone, at right angles to those planes. As a check, the sums were repeated with lines of half as many, and with a Fourier series that is smoother from one line to the next, each time with other random shifts. That changes the given tables of Seebeck coefficients and conductivities by 2% or less, with a coefficient's size taken as at least 86 μV/K and at most 500. Any that it changes by over 5%, or doesn't give, is null, as is an axis's coefficient wherever its conductivity is. So is any mass or power factor that rests on one, or itself changes by over 10%, or whose best doping isn't settled.", "The undoped values hang on the gap, and the coefficient above all on the assumption that electrons and holes have the same relaxation time. At 600 and 900 K they hold only for a perfect crystal, since a real one's defects can outnumber so few carriers. At 300 K so few carriers cross the gap that they aren't given.", "A Seebeck coefficient is also null where the Fermi level would lie over 0.5 eV beyond the gap, which wasn't calculated.", "The highest power factor is sought among the dopings of 10¹⁷ to 10²¹ per cm³ that give the coefficient the carriers' own sign, and leave the Fermi level within 0.5 eV of the gap. At 300, 600 and 900 K it is still rising at one of those limits. At 300 and 600 K its coefficient is under 100 μV/K in size, so the carriers' own conduction of heat would leave a poor thermoelectric.", "The remaining notes are on the crystal's structure and ground state.", "At its size, the gap in r²SCAN is typically 20 to 40% too narrow, by our tests, and can be under half the real one."]}, "run_times": {"this_property": ["r²SCAN+SOC single point with band energies, 10 runs (10 atoms, 100 k-points): from 14 s (bands at 4 k-points) to 3.6 min (bands at 105 k-points) on 16 vCPUs, summing to 11 min.", "Gaussian-process model of a hybrid's correction to the bands, 3 runs: 1 s each on 4 vCPUs (AMD EPYC), summing to 3 s.", "HSE06+SOC single point with band energies, 2 runs (10 atoms, 16 k-points, light settings): 3.9 min (bands at 12 k-points) and 4.5 min (bands at 18 k-points) on 16 vCPUs (AMD EPYC).", "BoltzTraP2, band interpolation and Boltzmann transport, 3 runs (10 atoms, 24 bands): from 37 s (203 irreducible k-points) to 45 s (383 irreducible k-points) on 4 vCPUs (AMD EPYC), summing to 2.0 min.", "Together these used 5.2 vCPU-hours."]}}